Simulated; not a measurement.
{"formula": "MgTa2O6", "space_group": "Pbcn", "property": "point defect", "of": {"defect": "W on Ta's site"}, "method": {"name": "DD-RSH-CAM supercell at one k-point, with the atoms held where r²SCAN left them after a search in PBEsol, and corrected for its size", "program": "VASP 6.6.1, with our DFT code for the band gap and the permittivities, and pydefect 0.10.1 for the correction", "known_error": "Seventeen donors' levels were 0.19 eV from measured ones on average, but the six deeper than 0.1 eV were 0.4 off and the worst 1.7."}, "notes": ["Charges from +1 to −3 were calculated, in a supercell of 144 atoms whose images lie 11.4 Å apart. There, at one mean-value k-point, away from Γ, VASP relaxed 19 defect structures with PBEsol, and then, with r²SCAN, the best at each charge that the defect held. A relaxation stops, often at its first step in the second functional, once it is predicted to gain under 4 meV more in the first or 8 meV in the second, and that gain is counted. One that runs out of steps may have up to 50 meV left. The size correction (after Kumagai and Oba) uses a static permittivity of 12 to 24 by axis.", "VASP then ran DD-RSH-CAM on five of the defect's structures and on the perfect cell, with the atoms held. Those are the states that were stable in r²SCAN or might become so, with any other spin that lay lowest in PBEsol but that neither of the two could hold, and the hybrid hasn't tested any other charge. The valence-band top is the perfect cell's highest level, moved by r²SCAN's step from its k-point to the true top, and the gap of 7.1 eV is DD-RSH-CAM's by our DFT code. These values leave out spin–orbit coupling, which narrows the ground state's gap by 0.03 eV. DD-RSH-CAM's share of exact exchange falls from 100% at short range to 24% at long range, which is the inverse of the crystal's electronic permittivity, and is half way between at 0.3 Å. Where a band edge is made of d levels whose shell isn't full, DD-RSH-CAM's gap can be far too wide: by 1 to 3 eV in the monoxides from MnO to NiO (Liu et al., 2020, J. Phys.: Condens. Matter 32, 015502). In our tests it is 0.7 eV too wide in TiO₂, whose shell is empty, and in LiCoO₂, whose cobalt has no moment, it is 6.5 eV where HSE06 gives 4.2.", "Where W has a partly filled d or f shell, its levels are less sure, since its structures and spins come from semilocal functionals, and a hybrid too can misplace such a shell.", "Each charge's spin was chosen at a k-point that splits degenerate levels, and in PBEsol unless another came close there, so a higher one may be the true one. Only the nearest neighbours are listed, so longer bonds may be left out.", "Spin–orbit coupling is left out, though it is strong in the 5d shell of W, so any level or spin that involves that shell is less sure.", "The remaining notes are on the crystal's structure and ground state.", "In a wide-gap oxide of Ti, V, Nb, Ta, Mo or W, the gap in r²SCAN is typically 0 to 15% below the measured edge of absorption, by our tests."], "caution": "Some of these results are doubtful; see the notes after them.", "values": {"host_band_gap_eV": 7.14, "stable_charges": [1, 0, -1, -2, -3], "transition_levels": [{"charges": "+1/0", "above_valence_band_eV": 4.28, "below_conduction_band_eV": 2.85}, {"charges": "0/-1", "above_valence_band_eV": 5.85, "below_conduction_band_eV": 1.29}, {"charges": "-1/-2", "above_valence_band_eV": 6.05, "below_conduction_band_eV": 1.09}, {"charges": "-2/-3", "above_valence_band_eV": 6.38, "below_conduction_band_eV": 0.75}]}, "structure": {"cell": {"a": 14.19, "b": 5.713, "c": 5.038}, "sites": [["Mg", "4c", 0, 0.1606, 0.25], ["Ta", "8d", 0.1598, 0.3215, 0.7424], ["O", "8d", 0.0793, 0.1155, 0.5902], ["O", "8d", 0.0962, 0.3952, 0.0712], ["O", "8d", 0.2442, 0.3745, 0.4176]], "relaxed_in": "r²SCAN", "starting_structure": "a guess, made by putting other elements into another crystal's structure, and relaxing or resizing it with learned potentials"}, "ground_state": {"method": "r²SCAN", "program": "our DFT code", "energy_above_hull_meV_per_atom": 0, "magnetic_order": "none"}, "notes_on_the_results": {"notes": ["As the Fermi level rises through the gap, the defect's charge goes from +1 to 0, then −1, then −2, then −3. (+1/0) lies 4.28 eV above the valence-band top and 2.85 eV below the conduction-band bottom. (0/−1) lies 5.85 eV above the valence-band top and 1.29 eV below the conduction-band bottom. (−1/−2) lies 6.05 eV above the valence-band top and 1.09 eV below the conduction-band bottom. (−2/−3) lies 6.38 eV above the valence-band top and 0.75 eV below the conduction-band bottom.", "Counting from the valence-band top, the study from r²SCAN's energies, in HSE06's gap of 5.8 eV, has (+1/0) at 3.90 eV; (0/−1) at 4.94 eV; (−1/−2) at 5.19 eV; (−2/−3) at 5.38 eV. That puts (+1/0) 1.86 eV, (0/−1) 0.82 eV, (−1/−2) 0.57 eV and (−2/−3) 0.38 eV below HSE06's conduction-band bottom.", "At a charge of +1, it has 5 O at 1.76 to 1.99 Å, where Ta had 5 O at 1.81 to 2.05 Å. At a charge of 0, with one unpaired electron and 83% of the atoms' spin on one W, it has 5 O at 1.76 to 2.02 Å, where Ta had 5 O at 1.81 to 2.05 Å. At a charge of −1, it has 5 O at 1.77 to 2.10 Å, where Ta had 5 O at 1.81 to 2.05 Å. At a charge of −2, with one unpaired electron and 79% of the atoms' spin on one W, it has 6 O at 1.84 to 2.19 Å, where Ta had 6 O at 1.81 to 2.29 Å, and lies 0.3 Å off the site. At a charge of −3, it has 6 O at 1.87 to 2.21 Å, where Ta had 6 O at 1.81 to 2.29 Å, and lies 0.4 Å off the site.", "At a charge of −2, DD-RSH-CAM leaves a force of 0.9 eV/Å, net of any in the perfect cell, on an atom, so that state might gain up to some tenths of an eV by relaxing.", "The charge −1 is stable by only 0.10 eV, which is within this method's error, so it may not be stable at all. In the study in r²SCAN, the last electron at a charge of −2 and −3 is bound hardly more deeply, if at all, than one that traps itself in the perfect crystal, which gains 0.62 eV with its self-interaction avoided. So it may belong or pass to the host, and those charges may not be stable."]}, "run_times": {"this_property": ["Our DFT code, r²SCAN DFPT permittivity and Born charges with their ground state (36 atoms, 24 k-points, further k-points of its own for the field's response): 24 s on 16 vCPUs (AMD EPYC).", "Our DFT code, RPA@r²SCAN dielectric matrix at one q-point with its ground state (36 atoms, 2 k-points, 1,704 empty bands, 150 eV screening cutoff): 2.1 min on 16 vCPUs (Intel Xeon).", "Our DFT code, DD-RSH-CAM single point (36 atoms, 18 k-points): 5.5 min on 16 vCPUs (Intel Xeon).", "Our DFT code, DD-RSH-CAM's screened stand-in single point with band energies (36 atoms, 18 k-points, bands at 2 k-points): 3.7 min on 16 vCPUs (Intel Xeon).", "Our DFT code, r²SCAN single point (36 atoms, 24 k-points): 12 s on 4 vCPUs (Intel Xeon).", "Our DFT code, HSE06 single point with band energies (36 atoms, 18 k-points, bands at 2 k-points): 74 s on 16 vCPUs (AMD EPYC).", "Our DFT code, r²SCAN single point with band energies (36 atoms, 50 k-points, bands at 4 k-points): 5 s on 16 vCPUs (AMD EPYC).", "Our DFT code, r²SCAN DFPT Γ-point phonons, permittivity and Born charges with their ground state (36 atoms, 24 k-points, further k-points of its own for the field's response): 77 s on 16 vCPUs (AMD EPYC).", "pydefect, finite-size charge corrections, 24 runs: 1 to 2 s each on 4 vCPUs, summing to 45 s.", "Its runs, timed or not, include those on the perfect crystal, and the semilocal search for the defect's structures."]}}